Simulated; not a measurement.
{"formula": "Cd2SnGeAs4", "space_group": "I-4", "property": "surface energy and work function", "of": {"face": "(1 0 1)", "terminations": ["As, with Sn at 0.55 Å beneath it as cut", "Cd, with As at 0.77 Å and Cd at 1.34 Å beneath it as cut"]}, "method": {"name": "r²SCAN+rVV10 on a slab", "program": "dft", "known_error": "In our r²SCAN tests, work functions were 0.2 eV too low on average and up to 0.7 (37 faces of 16 crystals), and five elements' mean surface energies within 21% of measurement; compounds' are untested."}, "notes": ["The surface stress is rough: in our test on one face of a metal, it went from 0.8 to 1.9 N/m with the mesh and the thickness.", "The cut breaks 7.6 Cd–As (2.63 to 2.65 Å) and 2.5 Sn–As (2.61 Å) bonds per nm², for the two new faces together.", "The slab's two sides differ, so its energy and stress are their means, and any pair of numbers is in the order of the terminations.", "The slab is bare and stoichiometric. A learned potential (PET-OMat) chose its cut and starting positions, from which r²SCAN+rVV10 relaxed it, with its middle held. A reconstruction may have been missed, and no other thickness was tried.", "The values leave out spin–orbit coupling."], "caution": "The crystal's structure or ground state is in some doubt; see the notes after the results.", "values": {"mean_surface_energy_J_per_m2": 0.86, "work_function_eV": [5.08, 3.28], "mean_tensile_surface_stress_averaged_over_directions_N_per_m": 0.1, "outer_atoms_move_out_from_slab_middle_A": [{"As": -0.15}, {"Cd": -0.8}]}, "structure": {"cell": {"a": 6.034, "c": 11.614}, "sites": [["Cd", "2a", 0, 0, 0], ["Cd", "2c", 0, 0.5, 0.25], ["Sn", "2b", 0, 0, 0.5], ["Ge", "2d", 0, 0.5, 0.75], ["As", "8g", 0.2337, 0.264, 0.6306]], "relaxed_in": "r²SCAN+rVV10", "starting_structure": "a calculated one from the Materials Project", "slab": {"atoms": 24, "thickness_A": 16.1, "surface_cell": {"a": 6.03, "b": 7.21, "gamma": 114.8}}}, "ground_state": {"method": "r²SCAN+rVV10", "program": "dft", "energy_above_hull_meV_per_atom": 3, "magnetic_order": "none"}, "notes_on_the_results": {"notes": ["Another cut of this face gives 0.78 J/m², as the mean of its two sides.", "Another cut of this face gives 0.82 J/m², as the mean of its two sides.", "The remaining notes are on the crystal's structure and ground state.", "In r²SCAN+rVV10, a gap as narrow as this crystal's is often half the real one, or less."]}, "run_times": {"this_property": ["The learned potential PET-OMat, first guess at the structure, which DFT may not use (8 atoms): 7 s on 4 vCPUs (AMD EPYC).", "The learned potential PET-OMat, screening and relaxations of candidate slabs, 3 runs (at most 112 atoms): from 49 s (1 face) to 7.2 min (14 faces) on 16 vCPUs (AMD EPYC), summing to 9.0 min.", "r²SCAN+rVV10 relaxation in a fixed cell, 7 runs (cell with vacuum): from 92 s (24 atoms, 25 k-points, 6 steps) to 5.5 min (48 atoms, 25 k-points, 10 steps) on 16 vCPUs (AMD EPYC), summing to 25 min.", "r²SCAN+rVV10 single point, 12 runs: from 29 s (8 atoms, 1,024 k-points) to 4.6 min (48 atoms, 49 k-points, cell with vacuum) on 16 vCPUs (AMD EPYC), summing to 27 min.", "r²SCAN+rVV10 single point with band energies, 5 runs (cell with vacuum): from 77 s (24 atoms, 64 k-points, bands at 20 k-points) to 8.0 min (48 atoms, 49 k-points, bands at 20 k-points) on 16 vCPUs (AMD EPYC), summing to 21 min.", "Together these used 22 vCPU-hours.", "These runs were for 7 cuts of its faces together."]}}